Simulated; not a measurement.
{"formula": "VS2", "space_group": "R3m", "property": "a calculation that gave no result", "of": {"calculation": "a fit to the energies of spin orders", "settings": {"transition": "Néel"}}, "method": {"name": "a fit to the energies of spin orders, for the crystal as relaxed in r²SCAN+rVV10", "program": "The DFT code for the ground state"}, "notes": ["The remaining notes are on the crystal's structure and ground state.", "r²SCAN+rVV10 can choose the wrong magnetic order, or give one to a crystal that really has none."], "caution": "The crystal's structure or ground state is in some doubt; see the notes after the results.", "structure": {"cell": {"a": 3.175, "c": 18.193}, "sites": [["V", "3a", 0, 0, 0], ["S", "3a", 0, 0, 0.2521], ["S", "3a", 0, 0, 0.4148]], "relaxed_in": "r²SCAN+rVV10", "starting_structure": "a calculated one from the Alexandria database"}, "ground_state": {"method": "r²SCAN+rVV10", "program": "dft", "energy_above_hull_meV_per_atom": 13, "magnetic_order": "antiferromagnetic", "kind_of_order_is_decided_in_this_method": false}, "notes_on_the_results": {"notes": ["The calculation in r²SCAN+rVV10 gave no ordering temperature. The couplings were to be fitted to the energies of collinear orders. 16 runs were made, in cells of up to 12 atoms, of which 7 are left out, for moments that changed their sizes or directions. The k-meshes have 84 to 200 points. That leaves too few to fix the couplings, so there are no values. Spins that turn over or change size with their order don't follow a Heisenberg model.", "The remaining notes are on the crystal's structure and ground state.", "The magnetic order is undecided, since the lowest states are too close to rank with confidence.", "Calculated moments can open a gap as narrow as this crystal's in one that is really a metal, as r²SCAN's do in TaSe₂, though a real gap may also be wider."]}, "run_times": {"this_calculation": ["r²SCAN+rVV10 single point, 8 runs (6 atoms, spin-polarised): from 8 s (196 k-points) to 14 s (200 k-points) on 4 vCPUs (AMD EPYC), summing to 90 s.", "r²SCAN+rVV10 single point, 12 runs (12 atoms, spin-polarised): from 7 s (90 k-points) to 11 s (84 k-points) on 16 vCPUs (AMD EPYC), summing to 1.7 min.", "Together these used 33 vCPU-minutes."]}}